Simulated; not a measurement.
{"formula": "Ag2Cd3Cl8", "space_group": "C2/m", "property": "spin–orbit splittings at the band edges", "method": {"name": "r²SCAN with spin–orbit coupling", "program": "dft", "known_error": "In our tests on 11 semiconductors with no atom heavier than tellurium, r²SCAN's split-off energies were typically 5% under the measured ones (in Carrier and Wei, arXiv:cond-mat/0403409), while its gaps are usually too narrow, and its spin splittings have had only one test against measurement (Sakano et al., arXiv:1205.3005)."}, "notes": ["The bands, and so the gap, were made self-consistent with spin–orbit coupling, with no atom moved.", "The crystal has an inversion, which with time reversal keeps every level twofold, so no band's spins are split.", "Coordinates of k are in the reciprocal axes of the conventional cell.", "The remaining notes are on the crystal's structure and ground state.", "r²SCAN+rVV10 puts Cu's and Ag's filled d levels too high, so such a compound's gap is typically 1 to 2 eV too narrow, and can close."], "values": {"r²SCAN_gap_without_the_coupling_eV": 2.93, "r²SCAN_gap_with_the_coupling_eV": 2.9, "valence_top_at": "near k = (0.25, 0.33, −0.13)", "conduction_bottom_at": "Γ", "valence_spin_splitting_meV": 0, "valence_spin_splitting_coefficient_α_eV_Å": 0, "conduction_spin_splitting_meV": 0, "conduction_spin_splitting_coefficient_α_eV_Å": 0}, "structure": {"cell": {"a": 12.588, "b": 7.905, "c": 6.826, "beta": 112.28}, "sites": [["Ag", "4i", 0.3727, 0, 0.9148], ["Cd", "2a", 0, 0, 0], ["Cd", "4h", 0, 0.2515, 0.5], ["Cl", "4i", 0.1251, 0, 0.7531], ["Cl", "4i", 0.3709, 0, 0.2818], ["Cl", "8j", 0.1214, 0.2263, 0.2675]], "relaxed_in": "r²SCAN+rVV10", "starting_structure": "a calculated one from the Alexandria database"}, "ground_state": {"method": "r²SCAN+rVV10", "program": "dft", "energy_above_hull_meV_per_atom": 16, "magnetic_order": "none"}, "notes_on_the_results": {"notes": ["Without the coupling, neither edge is a threefold level that lies clear of the other bands, so no split-off energy is given."]}, "run_times": {"this_property": ["r²SCAN single point (13 atoms, 30 k-points): 11 s on 4 vCPUs (Intel Xeon).", "r²SCAN single point (13 atoms, 144 k-points): 8 s on 16 vCPUs (AMD EPYC).", "r²SCAN single point with band energies (13 atoms, 30 k-points, bands at 76 k-points): 13 s on 16 vCPUs (AMD EPYC).", "r²SCAN single point with band energies (13 atoms, 30 k-points, bands at 41 k-points): 19 s on 4 vCPUs (AMD EPYC).", "r²SCAN+SOC single point with band energies (13 atoms, 30 k-points, with a search for the band edges over many further k-points): 17 s on 16 vCPUs (AMD EPYC).", "Together these used 12 vCPU-minutes."]}}